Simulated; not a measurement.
{"formula": "Ca2AgBiS4", "space_group": "Fmm2", "property": "second-order optical susceptibility", "method": {"name": "r²SCAN perturbation theory to third order, for the electrons at low frequency with the ions held", "program": "The DFT code, with our own scripts for the figures over directions", "known_error": "In our tests on CdTe, ZnGeP₂, GaAs and ZnO, whose gaps in r²SCAN are under 1.5 eV, the largest entries were 1.2, 1.2, 1.35 and 3.2 times those measured with infrared light (ZnO's by Zu et al., arXiv:2304.14532), and a smaller entry was far rougher."}, "notes": ["The response has local fields but no excitons, and keeps r²SCAN's own gap, which is about 0.9 eV on its k-mesh, though a mesh can miss the band edges.", "d is half of χ⁽²⁾, in Voigt's notation with x, y and z along a, b and c. Symmetry, and Kleinman's at low frequency, gives the entries that aren't listed, and all change sign in the inverted crystal.", "A powder's d is Kurtz and Perry's root mean square over orientations, which ignores phase matching. The largest d is a size, without its sign.", "If spin–orbit coupling, which this response leaves out, makes the real gap narrower than r²SCAN's is without it, the electrons' response is probably larger, and if it closes or inverts the gap these values don't hold.", "Where a cation has a lone pair, as Pb, Bi and Sn can, r²SCAN can greatly overstate the polar distortion, as it did in PbTiO₃ and Sn₂P₂S₆.", "The tests that give the known error had no compound of Bi.", "The remaining notes are on the crystal's structure and ground state.", "The ground state's two gaps alone don't show whether spin–orbit coupling has inverted the bands.", "r²SCAN puts Cu's and Ag's filled d levels too high, so such a compound's gap is typically 0.6 to 1.1 eV too narrow, and can close.", "With spin–orbit coupling a gap in r²SCAN is usually too narrow, unless the bands are inverted, so it needn't be nearer the real one than the gap without."], "values": {"powder_d_pm_per_V": 79.6, "largest_d_with_pump_and_harmonic_polarised_alike_pm_per_V": 138, "light_polarised_for_that_d": "at θ = 56° from z and φ = 0° from x", "d_pm_per_V": {"d31": -124, "d33": 25.0, "d32": -12.0}, "refractive_indices_for_light_polarised": {"along a": 3.171, "along b": 2.853, "along c": 3.035}, "miller_ratio_pm_per_V": 0.148}, "structure": {"cell": {"a": 8.003, "b": 11.466, "c": 8.03}, "sites": [["Ag", "4a", 0, 0, 0], ["Ca", "8b", 0.25, 0.25, 0.2178], ["Bi", "4a", 0, 0, 0.4846], ["S", "8c", 0, 0.2459, 0.4687], ["S", "8d", 0.2394, 0, 0.7117]], "relaxed_in": "r²SCAN", "starting_structure": "a calculated one from the Alexandria database"}, "ground_state": {"method": "r²SCAN", "program": "dft", "energy_above_hull_meV_per_atom": 13, "magnetic_order": "none"}, "notes_on_the_results": {"notes": ["Miller's ratio is the powder's d over the cube of the mean linear susceptibility. The run bounds its own numerical error at 0.57 pm/V in an entry of d."]}, "run_times": {"this_property": ["r²SCAN DFPT Raman tensors and χ⁽²⁾ with their ground state (8 atoms, 4×4×4 k-mesh, 11×11×11 k-mesh for the density and further k-points of its own for the field's response): 26 min on 16 vCPUs (Intel Xeon)."]}}